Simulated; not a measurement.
{"formula": "La4Mn3TiO12", "space_group": "P-1", "property": "relaxed structure and formation energy", "method": {"name": "r²SCAN+U (U = 1.7 eV on Mn and 1.4 eV on Ti)", "program": "dft", "known_error": "On oxides and halides with a U in our tests, it missed measured formation enthalpies by 0.03 eV per atom and volumes by 1% on average. Its competing phases and elements may have used any of our builds. Put on one zero, their energies agreed within 0.13 meV per atom in nine of ten, but about one magnetic run in fifty ended in another state."}, "notes": ["The hull is built from a list of measured and predicted phases of these elements, in the same method. Most of those were relaxed by a learned potential and then loosely by DFT, which in a few left the potential's cell as it was.", "The energies of the metals with a U, and of O₂, F₂ and Cl₂, each have a shift that is fitted to measured formation enthalpies.", "A label such as La1 counts that element's sites, in the structure's order.", "The formation energy is relative to double hcp La, Mn's fitted energy, Ti's fitted energy and O₂'s fitted energy.", "Our list of phases has no other structure of this formula, so none was compared.", "In our tests on oxides, the gap in r²SCAN with a U missed measured ones by 0.5 eV on average, and was about as often too wide as too narrow.", "r²SCAN+U can choose the wrong magnetic order, or give one to a crystal that really has none."], "caution": "Some of these results are doubtful; see the notes after them.", "structure": {"cell": {"a": 5.575, "b": 5.716, "c": 7.865, "alpha": 90.49, "beta": 90.17, "gamma": 89.68}, "sites": [["La", "2i", 0.0112, 0.5487, 0.7527], ["La", "2i", 0.4938, 0.0428, 0.7544], ["Mn", "1a", 0, 0, 0], ["Mn", "1b", 0, 0, 0.5], ["Mn", "1e", 0.5, 0.5, 0], ["Ti", "1h", 0.5, 0.5, 0.5], ["O", "2i", 0.0794, 0.0195, 0.2402], ["O", "2i", 0.2182, 0.3068, 0.5425], ["O", "2i", 0.2275, 0.3059, 0.9574], ["O", "2i", 0.282, 0.7997, 0.9577], ["O", "2i", 0.3074, 0.7824, 0.546], ["O", "2i", 0.4154, 0.5214, 0.2555]], "relaxed_in": "r²SCAN+U (U = 1.7 eV on Mn and 1.4 eV on Ti)", "before_relaxation": {"source": "a guess, made by putting other elements into another crystal's structure, and relaxing or resizing it with learned potentials", "space_group": "P-1", "cell": {"a": 5.54, "b": 5.624, "c": 7.914, "alpha": 89.78, "beta": 89.97, "gamma": 89.87}, "sites": [["La", "2i", 0.0094, 0.5408, 0.7537], ["La", "2i", 0.4932, 0.0373, 0.7546], ["Mn", "1a", 0, 0, 0], ["Mn", "1b", 0, 0, 0.5], ["Mn", "1e", 0.5, 0.5, 0], ["Ti", "1h", 0.5, 0.5, 0.5], ["O", "2i", 0.072, 0.0154, 0.25], ["O", "2i", 0.2143, 0.3056, 0.5424], ["O", "2i", 0.2203, 0.2835, 0.9606], ["O", "2i", 0.2801, 0.7844, 0.96], ["O", "2i", 0.3065, 0.788, 0.5444], ["O", "2i", 0.4177, 0.5221, 0.2589]]}}, "values": {"formation_energy_eV_per_atom": -3.202, "energy_above_hull_meV_per_atom": 0, "band_gap_eV": 0.45, "gap_is_direct": false, "least_direct_gap_eV": 0.59, "density_g_per_cm3": 6.36, "volume_Å3_per_atom": 12.53, "magnetic_order": "ferromagnetic", "kind_of_order_is_decided_in_this_method": true, "net_moment_μB_per_formula_unit": 13.0, "dimensions_of_bonding": 3, "is_polar": false, "nearest_neighbours_Å": {"Mn–O": 1.91, "Ti–O": 1.96, "La–O": 2.4}, "neighbours": {"La1 and La2": "8 O at 2.40 to 2.81 Å [2 more O at 3.22 to 3.29 Å]", "Mn1 and Mn3": "6 O at 1.91 to 2.19 Å [MnO₆ octahedron, uneven bonds]", "Mn2": "6 O (2 at 2.10, 2 at 2.14 and 2 at 2.16 Å) [MnO₆ octahedron]", "Ti": "6 O (2 at 1.96, 2 at 1.97 and 2 at 1.98 Å) [TiO₆ octahedron]", "O1": "2 Mn at 1.94 and 2.10 Å (154° apart) and 2 La at 2.40 and 2.52 Å", "O2 and O5": "1 Ti at 1.96 to 1.97 Å, 1 Mn at 2.14 to 2.16 Å (Ti–O–Mn 151 to 153°) and 3 La at 2.44 to 2.81 Å", "O3": "2 Mn at 1.91 and 2.19 Å (154° apart) and 3 La (1 at 2.45, 1 at 2.64 and 1 at 2.76 Å)", "O4": "2 Mn at 1.97 and 2.12 Å (153° apart) and 3 La (1 at 2.44, 1 at 2.63 and 1 at 2.73 Å)", "O6": "1 Ti at 1.98 Å, 1 Mn at 2.07 Å (Ti–O–Mn 152°) and 2 La at 2.41 and 2.55 Å"}, "shortest_distances_of_other_pairs_Å": {"La–Mn": 3.22, "La–Ti": 3.31, "La–La": 3.9, "Mn–Mn": 3.93, "Mn–Ti": 3.93}, "lowest_mixture_of_other_formulas": [{"formula": "LaMnO3", "space_group": "Pnma", "share_of_atoms": 0.5, "formation_energy_eV_per_atom": -3.01, "structure_is_from": "the Materials Project"}, {"formula": "La2MnTiO6", "space_group": "P2_1/c", "share_of_atoms": 0.5, "formation_energy_eV_per_atom": -3.393, "structure_is_from": "the Materials Project"}], "energy_above_that_mixture_meV_per_atom": 0}, "notes_on_the_results": {"notes": ["DFT reaches this structure both by itself and after a learned potential has taken the relaxation's first steps. No distortion of lower symmetry was looked for, except any that an order of spins or orbitals brings, so the crystal may be unstable against one.", "Through its 8 O, La1 shares faces with 2 Mn, edges with 4 La, 2 Mn and 2 Ti, and corners with 6 La and 2 Mn. Through its 8 O, La2 shares faces with 1 Mn and 1 Ti, edges with 4 La and 4 Mn, and corners with 6 La, 1 Mn and 1 Ti. Through its 6 O, Mn1 shares faces with 2 La, edges with 4 La, and corners with 2 La and 6 Mn (Mn–O–Mn 153 to 154°). Through its 6 O, Mn2 shares faces with 2 La, edges with 4 La, and corners with 2 La, 2 Mn (Mn–O–Mn 154°) and 4 Ti. Through its 6 O, Mn3 shares faces with 2 La, edges with 4 La, and corners with 2 La, 4 Mn (Mn–O–Mn 153 to 154°) and 2 Ti. Through its 6 O, Ti shares faces with 2 La, edges with 4 La, and corners with 2 La and 6 Mn.", "Occupations of the d shells' natural orbitals, out of 1 for each spin, with U = 1.7 eV on Mn and 1.4 eV on Ti: Mn1, majority 1.00, 0.99 × 2, 0.94, 0.57 and minority 0.22, 0.14, 0.08, 0.07, 0.06; Mn2, majority 0.99 × 3, 0.98, 0.93 and minority 0.11, 0.10, 0.04 × 2, 0.03; Mn3, majority 1.00, 0.99 × 2, 0.96, 0.55 and minority 0.22, 0.14, 0.08 × 2, 0.05; Ti, majority 0.32, 0.30, 0.18, 0.17 × 2 and minority 0.29, 0.28, 0.17, 0.16, 0.15.", "The electrons with a U may settle in several states, and this is the lowest that a search found in this cell.", "The band gap is indirect, from the zone-boundary point k = (0.5, 0, −0.5) to a point near k = (0.29, 0.32, 0.01). Both edges of the gap belong to the majority spin. The least direct gap within one spin lies at a point near k = (0.29, 0.3, −0.04). Here k is in the reciprocal axes of the conventional cell."]}, "run_times": {"relaxation_and_ground_state": ["The learned potential PET-OMat, first guess at the structure, which DFT may not use (20 atoms): 10 s on 4 vCPUs (AMD EPYC).", "r²SCAN+U single point, 40 runs (spin-polarised): from 9 s (20 atoms, 36 k-points) to 2.3 min (80 atoms, 48 k-points) on 16 vCPUs (AMD EPYC), summing to 26 min.", "r²SCAN+U single point, 2 runs (20 atoms, 24 k-points, spin-polarised, light settings): 14 to 15 s each on 4 vCPUs (AMD EPYC).", "r²SCAN+U search for the lowest filling of the orbitals, 3 runs (20 atoms, 12 k-points, spin-polarised, light settings): 17 to 51 s each on 4 vCPUs (AMD EPYC), summing to 1.7 min.", "r²SCAN+U relaxation, 6 runs (spin-polarised): from 34 s (20 atoms, 72 k-points, 7 steps) to 3.0 min (40 atoms, 36 k-points, 9 steps) on 16 vCPUs (AMD EPYC), summing to 8.9 min.", "r²SCAN+U single point with band energies, 3 runs (20 atoms, 192 k-points, spin-polarised): from 34 s (bands at 45 k-points) to 62 s (bands at 276 k-points) on 16 vCPUs (AMD EPYC), summing to 2.4 min.", "Together these used 10 vCPU-hours."]}}